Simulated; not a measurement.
{"formula": "C4H6CaN6O8P2", "space_group": "P2_1/c", "property": "Bader charges", "method": {"name": "r²SCAN+rVV10, with Bader's analysis of the density", "program": "our DFT code", "known_error": "In our tests on over 100 crystals, our DFT code's and VASP's mean charges of an element differed by 0.01 e in the median, and by about 0.3 e at most, in perchlorates, where our DFT code's match a calculation with all the electrons."}, "notes": ["Sites are numbered by element in the order of the structure's list, and are given only where an element's atoms differ by 0.05 e or more.", "A Bader charge is not an oxidation state: in a salt it's usually smaller, and in an alloy it also counts how the atoms share the space.", "Our own script averages the atoms' charges, and gives any maximum of the density on a bond between two like atoms of a non-metal or metalloid to those atoms.", "The remaining notes are on the crystal's structure and ground state.", "The gap in r²SCAN+rVV10 is typically 20 to 30% too narrow, by our tests."], "values": {"mean_charges_e": {"Ca": 1.68, "C": 2.01, "P": 3.78, "O": -1.4, "N": -1.53, "H": 0.52}, "charges_of_unlike_sites_e": {"O1": -1.55, "O2": -1.55, "O3": -1.27, "O4": -1.25, "N1": -1.64, "N2": -1.62, "N3": -1.33}, "mean_basin_volumes_Å3": {"Ca": 11.7, "C": 4.3, "P": 3.2, "O": 18.9, "N": 15.7, "H": 2.6}}, "structure": {"cell": {"a": 9.984, "b": 5.206, "c": 13.779, "beta": 122.67}, "sites": [["Ca", "2a", 0, 0, 0], ["C", "4e", 0.2406, 0.1253, 0.9175], ["C", "4e", 0.4093, 0.2072, 0.3502], ["P", "4e", 0.165, -0.0168, 0.706], ["O", "4e", 0.0338, 0.1635, 0.626], ["O", "4e", 0.1665, 0.7782, 0.1639], ["O", "4e", 0.2196, 0.1298, -0.002], ["O", "4e", 0.476, 0.5681, 0.1237], ["N", "4e", 0.1678, 0.5435, 0.3292], ["N", "4e", 0.3441, 0.1249, 0.761], ["N", "4e", 0.3439, 0.2016, 0.4168], ["H", "4e", 0.0948, 0.6733, 0.3353], ["H", "4e", 0.4002, 0.1027, 0.7176], ["H", "4e", 0.3951, 0.0831, 0.4882]], "relaxed_in": "r²SCAN+rVV10", "starting_structure": "a calculated one from the Materials Cloud three-dimensional crystals database, as copied in the data set Massive Atomic Diversity"}, "ground_state": {"method": "r²SCAN+rVV10", "program": "our DFT code", "energy_above_hull_meV_per_atom": 66, "magnetic_order": "none"}, "run_times": {"this_property": ["Our DFT code, r²SCAN+rVV10 single point with Bader charges (54 atoms, 72 k-points): 37 s on 16 vCPUs (AMD EPYC)."]}}